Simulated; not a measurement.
{"formula": "Fe3Co4Rh", "space_group": "P4/mmm", "property": "magnetic ground state among collinear orders", "method": {"name": "r²SCAN", "program": "dft", "known_error": "On metals of V to Ni other than oxides and halides in our tests, it told rightly whether a magnet has a net moment or is an antiferromagnet in 82 of 96, made strong magnets' net moments 14% too large on average, and gave moments to 13 of 22 that have no magnetic order. Its competing phases and elements may have used any of our builds. Put on one zero, their energies agreed within 0.13 meV per atom in nine of ten, but about one magnetic run in fifty ended in another state."}, "notes": ["The moments are spins alone, and a site's is that within a sphere whose radius is about 0.4 of its atom's shortest bond.", "A label such as Fe1 counts that element's sites, in the structure's order.", "Moments that are too large can reverse the polarisation's sign, as they do in iron.", "r²SCAN puts the magnetic metals Cr, Fe and Co too low in energy beside many of their compounds, so one that has been made can seem unstable, most of all where that element is among its competing phases.", "In our tests r²SCAN made most magnetic metals' net moments too large, a few by over half. A weak moment can be several times too large, and even a large one may not be real."], "caution": "Some of these results are doubtful; see the notes after them.", "structure": {"cell": {"a": 4.004, "c": 5.866}, "sites": [["Fe", "1a", 0, 0, 0], ["Fe", "1b", 0, 0, 0.5], ["Fe", "1c", 0.5, 0.5, 0], ["Co", "4i", 0, 0.5, 0.2392], ["Rh", "1d", 0.5, 0.5, 0.5]], "relaxed_in": "r²SCAN", "starting_structure": "a calculated one from the Alexandria database"}, "values": {"magnetic_order": "ferromagnetic", "kind_of_order_is_decided_in_this_method": true, "net_moment_μB_per_formula_unit": 17.27, "magnetisation_T": 2.14, "site_moments_μB": {"Fe1": 3.04, "Fe2": 3.14, "Fe3": 3.0, "Co": 2.01, "Rh": 0.95}, "spin_polarisation_at_fermi_level_percent": -64, "list_of_orders": [{"order": "parallel spins", "energy_meV_per_magnetic_atom": 0}, {"order": "spins opposed in none of the Co–Fe1 pairs at 2.44 Å, none of the Co–Fe3 pairs at 2.44 Å and half of the Co–Fe2 pairs at 2.52 Å", "energy_meV_per_magnetic_atom": 154}, {"order": "spins opposed in none of the Co–Fe1 pairs at 2.44 Å, none of the Co–Fe3 pairs at 2.44 Å and all of the Co–Fe2 pairs at 2.52 Å", "energy_meV_per_magnetic_atom": 228}, {"order": "spins opposed in all of the Co–Fe1 pairs at 2.44 Å, none of the Co–Fe3 pairs at 2.44 Å and none of the Co–Fe2 pairs at 2.52 Å", "energy_meV_per_magnetic_atom": 306}]}, "ground_state": {"method": "r²SCAN", "program": "dft", "energy_above_hull_meV_per_atom": 34}, "notes_on_the_results": {"notes": ["By their coarse meshes of k-points, the list's energies can be several meV off.", "The polarisation is averaged over about 0.1 eV, and is negative since it favours the minority spin.", "This is the lowest state found from 19 collinear starts. The list's distances and energies, per Fe or Co atom, are from rougher runs with fewer k-points, on the structure relaxed from parallel spins. With the two compared states relaxed and with the full k-points, the best other state lies 137 meV per Fe or Co atom higher. The list leaves out further states, from +245 up.", "The ground state leaves out spin–orbit coupling, which is strong on Rh, and can change or remove the moments, and with them the order and any gap."]}}